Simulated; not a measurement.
{"series": "Ions by the loss of X from CHFX2, in the gas", "what_changes": "the ligand X", "about": "These values are gathered from the members' own records, and the series may have further members that aren't given here. A pair of members is compared in the methods that have both. The methods disagree on it if two put it in opposite orders, each by more than any stated margin, and it's otherwise too close to tell if one is within that margin. Signs are counted likewise. A percentage is null where the mean size is within the margin. Agreement between methods doesn't show that they're right.", "quantities": [{"quantity": "the threshold at 0 K of dissociative attachment, with the electron on what is lost, in eV", "methods_and_checks": ["A threshold is the least energy that an electron has to bring for the parts at rest, with no barrier or resonance calculated, and a negative one means that the step gives out energy. Single points in PySCF, in a triple-zeta basis with diffuse functions (quadruple zeta for CCSD(T)), on ωB97X-D3(BJ) structures, with a shared spin–orbit shift and, unless the value is vertical, zero-point energy. A member may never have been made. Each ion has the lowest form that any start reached. Other isomers weren't searched for, and may lie lower. Thresholds of attachment aren't checked against measurements."], "members": [{"member": "e⁻ + CHFCl2 → CHFCl + Cl⁻ (X = Cl)", "ωB97M-V": -0.13, "PBE0-D3(BJ)": -0.17, "r²SCAN-D4": -0.29, "B2GP-PLYP-D3(BJ)": -0.2, "CCSD(T)": -0.12}, {"member": "e⁻ + CHFBr2 → CHFBr + Br⁻ (X = Br)", "ωB97M-V": -0.51, "PBE0-D3(BJ)": -0.55, "r²SCAN-D4": -0.67, "B2GP-PLYP-D3(BJ)": -0.55, "CCSD(T)": -0.52}, {"member": "e⁻ + CHFI2 → CHFI + I⁻ (X = I)", "ωB97M-V": -0.89, "PBE0-D3(BJ)": -0.93, "r²SCAN-D4": -1.06, "B2GP-PLYP-D3(BJ)": -0.86, "CCSD(T)": -0.88}], "agreement": {"margin": 0.05, "all methods": {"on_each_member's_sign": {"agree": 3, "disagree": 0}, "on_each_pair's_order": {"agree": 3, "disagree": 0}}, "PBE0-D3(BJ) against ωB97M-V": {"on_each_member's_sign": {"agree": 3, "disagree": 0}, "on_each_pair's_order": {"agree": 3, "disagree": 0}, "mean_difference": -0.04, "mean_absolute_difference_as_percent_of_the_mean_size": 7.8, "mean_absolute_difference_in_changes_between_members_as_percent_of_their_mean_size": 0.0}, "r²SCAN-D4 against ωB97M-V": {"on_each_member's_sign": {"agree": 3, "disagree": 0}, "on_each_pair's_order": {"agree": 3, "disagree": 0}, "mean_difference": -0.163, "mean_absolute_difference_as_percent_of_the_mean_size": 32.0, "mean_absolute_difference_in_changes_between_members_as_percent_of_their_mean_size": 1.3}, "B2GP-PLYP-D3(BJ) against ωB97M-V": {"on_each_member's_sign": {"agree": 3, "disagree": 0}, "on_each_pair's_order": {"agree": 3, "disagree": 0}, "mean_difference": -0.0267, "mean_absolute_difference_as_percent_of_the_mean_size": 9.2, "mean_absolute_difference_in_changes_between_members_as_percent_of_their_mean_size": 13.2}, "CCSD(T) against ωB97M-V": {"on_each_member's_sign": {"agree": 3, "disagree": 0}, "on_each_pair's_order": {"agree": 3, "disagree": 0}, "mean_difference": 0.00333, "mean_absolute_difference_as_percent_of_the_mean_size": 2.0, "mean_absolute_difference_in_changes_between_members_as_percent_of_their_mean_size": 2.6}}}, {"quantity": "the threshold at 0 K of dissociative ionisation, in eV", "methods_and_checks": ["A threshold is the least energy that an electron has to bring for the parts at rest, with no barrier or resonance calculated, and a negative one means that the step gives out energy. Single points in PySCF, in a triple-zeta basis with diffuse functions (quadruple zeta for CCSD(T)), on ωB97X-D3(BJ) structures, with a shared spin–orbit shift and, unless the value is vertical, zero-point energy. A member may never have been made. Each ion has the lowest form that any start reached. Other isomers weren't searched for, and may lie lower. The check that follows covers only the members that are marked as within it. On 16 measured thresholds of dissociative ionisation (of halomethanes, three hydrides and three carbonyls), ωB97M-V is off by a mean of 0.25 eV (2.1%), which passes the limit of 3% that was set beforehand, as do its trends."], "members": [{"member": "e⁻ + CHFCl2 → CHFCl⁺ + Cl + 2 e⁻ (X = Cl)", "note": "It's within the check.", "ωB97M-V": 11.79, "PBE0-D3(BJ)": 11.85, "r²SCAN-D4": 11.81, "B2GP-PLYP-D3(BJ)": 11.72, "CCSD(T)": 11.82}, {"member": "e⁻ + CHFBr2 → CHFBr⁺ + Br + 2 e⁻ (X = Br)", "note": "It's within the check.", "ωB97M-V": 10.96, "PBE0-D3(BJ)": 11.09, "r²SCAN-D4": 11.06, "B2GP-PLYP-D3(BJ)": 10.98, "CCSD(T)": 11.04}, {"member": "e⁻ + CHFI2 → CHFI⁺ + I + 2 e⁻ (X = I)", "note": "It's within the check.", "ωB97M-V": 10.1, "PBE0-D3(BJ)": 10.21, "r²SCAN-D4": 10.13, "B2GP-PLYP-D3(BJ)": 10.12, "CCSD(T)": 10.12}], "agreement": {"margin": 0.05, "all methods": {"on_each_member's_sign": {"agree": 3, "disagree": 0}, "on_each_pair's_order": {"agree": 3, "disagree": 0}}, "PBE0-D3(BJ) against ωB97M-V": {"on_each_member's_sign": {"agree": 3, "disagree": 0}, "on_each_pair's_order": {"agree": 3, "disagree": 0}, "mean_difference": 0.1, "mean_absolute_difference_as_percent_of_the_mean_size": 0.9, "mean_absolute_difference_in_changes_between_members_as_percent_of_their_mean_size": 4.1}, "r²SCAN-D4 against ωB97M-V": {"on_each_member's_sign": {"agree": 3, "disagree": 0}, "on_each_pair's_order": {"agree": 3, "disagree": 0}, "mean_difference": 0.05, "mean_absolute_difference_as_percent_of_the_mean_size": 0.5, "mean_absolute_difference_in_changes_between_members_as_percent_of_their_mean_size": 4.7}, "B2GP-PLYP-D3(BJ) against ωB97M-V": {"on_each_member's_sign": {"agree": 3, "disagree": 0}, "on_each_pair's_order": {"agree": 3, "disagree": 0}, "mean_difference": -0.01, "mean_absolute_difference_as_percent_of_the_mean_size": 0.3, "mean_absolute_difference_in_changes_between_members_as_percent_of_their_mean_size": 5.3}, "CCSD(T) against ωB97M-V": {"on_each_member's_sign": {"agree": 3, "disagree": 0}, "on_each_pair's_order": {"agree": 3, "disagree": 0}, "mean_difference": 0.0433, "mean_absolute_difference_as_percent_of_the_mean_size": 0.4, "mean_absolute_difference_in_changes_between_members_as_percent_of_their_mean_size": 3.6}}}, {"quantity": "the threshold at 0 K of dissociative attachment, with the electron on what remains, in eV", "methods_and_checks": ["A threshold is the least energy that an electron has to bring for the parts at rest, with no barrier or resonance calculated, and a negative one means that the step gives out energy. Single points in PySCF, in a triple-zeta basis with diffuse functions (quadruple zeta for CCSD(T)), on ωB97X-D3(BJ) structures, with a shared spin–orbit shift and, unless the value is vertical, zero-point energy. A member may never have been made. Each ion has the lowest form that any start reached. Other isomers weren't searched for, and may lie lower. Thresholds of attachment aren't checked against measurements."], "members": [{"member": "e⁻ + CHFCl2 → CHFCl⁻ + Cl (X = Cl)", "ωB97M-V": 2.3, "PBE0-D3(BJ)": 2.43, "r²SCAN-D4": 2.35, "B2GP-PLYP-D3(BJ)": 2.27, "CCSD(T)": 2.26}, {"member": "e⁻ + CHFBr2 → CHFBr⁻ + Br (X = Br)", "ωB97M-V": 1.33, "PBE0-D3(BJ)": 1.54, "r²SCAN-D4": 1.47, "B2GP-PLYP-D3(BJ)": 1.41, "CCSD(T)": 1.35}, {"member": "e⁻ + CHFI2 → CHFI⁻ + I (X = I)", "ωB97M-V": 0.45, "PBE0-D3(BJ)": 0.65, "r²SCAN-D4": 0.53, "B2GP-PLYP-D3(BJ)": 0.58, "CCSD(T)": 0.48}], "agreement": {"margin": 0.05, "all methods": {"on_each_member's_sign": {"agree": 3, "disagree": 0}, "on_each_pair's_order": {"agree": 3, "disagree": 0}}, "PBE0-D3(BJ) against ωB97M-V": {"on_each_member's_sign": {"agree": 3, "disagree": 0}, "on_each_pair's_order": {"agree": 3, "disagree": 0}, "mean_difference": 0.18, "mean_absolute_difference_as_percent_of_the_mean_size": 13.2, "mean_absolute_difference_in_changes_between_members_as_percent_of_their_mean_size": 4.3}, "r²SCAN-D4 against ωB97M-V": {"on_each_member's_sign": {"agree": 3, "disagree": 0}, "on_each_pair's_order": {"agree": 3, "disagree": 0}, "mean_difference": 0.09, "mean_absolute_difference_as_percent_of_the_mean_size": 6.6, "mean_absolute_difference_in_changes_between_members_as_percent_of_their_mean_size": 4.9}, "B2GP-PLYP-D3(BJ) against ωB97M-V": {"on_each_member's_sign": {"agree": 3, "disagree": 0}, "on_each_pair's_order": {"agree": 3, "disagree": 0}, "mean_difference": 0.06, "mean_absolute_difference_as_percent_of_the_mean_size": 5.9, "mean_absolute_difference_in_changes_between_members_as_percent_of_their_mean_size": 8.6}, "CCSD(T) against ωB97M-V": {"on_each_member's_sign": {"agree": 3, "disagree": 0}, "on_each_pair's_order": {"agree": 3, "disagree": 0}, "mean_difference": 0.00333, "mean_absolute_difference_as_percent_of_the_mean_size": 2.2, "mean_absolute_difference_in_changes_between_members_as_percent_of_their_mean_size": 3.8}}}]}